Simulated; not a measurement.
{"what": "Decomposition of Al(CH3O)Cl2 in the gas", "formula": "AlCH3OCl2", "about": "The first step by which one uncharged molecule falls into two, in the gas, which competes with atomic layer deposition. Routes of several steps, chains of radicals, reactions between molecules and those on surfaces weren't searched, and any of them can be far faster. The molecule is a precursor, a co-reactant or a possible by-product of a cycle that deposits a conductor, and may never have been made. Formulas show which atoms are joined, and no multiple bonds.", "method": {"program": "The DFT code, in Gaussian basis sets, with all electrons and scalar relativity (X2C), but for the values that are marked as in plane waves.", "search": "The learned potential OrbMol-v2 searched each species' shapes, conformers and spins. It also ranked the breaking of every bond outside a ring, and the usual eliminations, in which an atom or group moves through a ring of up to six to another that then leaves. It sought the saddles of up to six with low products. DFT followed the loss of each ligand from a metal, and what the potential found likeliest of the rest. Retro-ene steps, those that break two bonds of a ring, and most within one alkyl group weren't searched.", "structures": "The lowest few forms of each low spin, and the saddles, were relaxed in PBE0-D3(BJ), which also gave the harmonic vibrations. That used x2c-TZVPPall on C and H, and the energies' basis on other atoms.", "energies": "Single points on those structures, each with a search for lower electronic states, in x2c-TZVPPall (quadruple zeta from K on) with added diffuse functions, and with no counterpoise correction. Open shells are unrestricted, and so is a singlet where that lowers it. Each species has the spin that is lowest in ωB97M-V, which is the main method, and a saddle has the molecule's. ωB97M(2) is a double hybrid, which can fail badly for a partly filled d shell.", "CCSD(T)": "On restricted Hartree–Fock orbitals, in x2c-TZVPPall, plus MP2's change on going to x2c-QZVPPall with added diffuse functions. Hf to Hg instead have cc-pwCVTZ-PP and cc-pwCVQZ-PP, with core potentials. The valence is correlated, with any shells just under it. It isn't extrapolated to a complete basis.", "plane_waves": "Four functionals that are used on metals' surfaces are shown for comparison, and enter no rate. They are PAW single points on the same structures and spins, with 10 Å or more between periodic images, and cutoffs centred on 510 or 570 eV. RPBE has no dispersion, and optB88-vdW is close kin to rev-vdW-DF2, so their agreement shows little.", "thermal_terms": "An ideal gas of rigid rotors with unscaled harmonic vibrations, in one conformer. The entropy of modes under about 100 cm⁻¹ is damped by Grimme's formula. All the methods share these terms, and the spin–orbit shift.", "charges_and_bond_orders": "Intrinsic charges come from the DFT code's own form of intrinsic atomic orbitals, and bond orders are Wiberg–Mayer indices in similar orbitals.", "rates": "A channel with a saddle has transition-state theory's rate, with no tunnelling. One without is a rough ceiling, as no path was calculated: the equilibrium constant, times the rate at which its products would rejoin at every collision of hard spheres 5 Å across. That ceiling and kT/h cap every channel. A barrier to rejoining, a change of spin or the need to line up can make the real rate lower by powers of ten. Each is then slowed to 100 Pa of N2 by Lindemann and Hinshelwood's formula, with strong collisions and harmonic states. They're forward rates alone, and an error of 10 kJ/mol changes one 8-fold at 300 °C. The shared entropies' error can be tenfold too, and isn't in the spread."}, "check_against_measurements": "A check on 9 measured activation energies (of β-hydride elimination from alkyls of B, Al and Ga, and of the decay of SiH4, Si2H6 and GeH4) missed its marks, as only 5 gave a saddle in PBE0. With ωB97M-V added for such saddles, 9 of the same cases give one, and ωB97M-V is off by a mean of 10 kJ/mol (6.3%), and most on Si2H6, whose saddle lies under its products. Its changes between like molecules are 83% off, and too few are clear for a verdict. On 36 measured main-group bond enthalpies (nearly all to H, halogens or alkyls, and none of them to Ga or In), ωB97M-V is off by a mean of 10 kJ/mol (3.1%), and passes the marks that were set beforehand. Those had too few cases like this molecule's fastest channel to check it. Against 5 measured rates of silanes' and aluminium alkyls' eliminations at high pressure, the rates were off by a mean factor of 18.1 in ωB97M-V, 19.8 in PBE0-D3(BJ) and 86.0 in r²SCAN-D4. As free-energy barriers, in ωB97M-V, 8 differences between them of over 0.2 eV (0.68 on average) were 29% off, and 100% had the right sign. So ωB97M-V missed our pass mark (tenfold, with differences under 50% off and 85% right in sign). No transition metal's rate was checked, nor the slowing at low pressure.", "searched": {"starts_of_the_molecule": 28, "channels_ranked_by_the_learned_potential": 8, "saddles_sought": 2, "saddles_that_it_found": 1}, "channels": [{"reaction": "Al(CH3O)Cl2 → AlHCl2 + HCHO", "how": "H moves from C to Al through a ring of 4 atoms, and the bond between that Al and O breaks", "products_less_the_molecule": {"enthalpy_at_298_K_kJ_per_mol": {"ωB97M-V": 211.6, "PBE0-D3(BJ)": 218.0, "r²SCAN-D4": 220.8, "ωB97M(2)": 209.4, "CCSD(T)": 212.1}, "agreement": "They agree on its sign, and span 11 kJ/mol, or 5% of ωB97M-V's.", "the_same_in_plane_waves": {"rev-vdW-DF2": 200.3, "r²SCAN+rVV10": 223.7, "optB88-vdW": 200.7, "RPBE": 175.7}, "PBE0-D3(BJ)_entropy_at_298_K_and_1_bar_J_per_mol_K": 144}, "saddle": {"notes": "It's the lowest of 16 tries with the learned potential, refined in PBE0-D3(BJ). It was followed downhill to both sides in PBE0-D3(BJ). In ωB97M-V's enthalpy it lies below the separate products.", "over_the_molecule": {"enthalpy_at_298_K_kJ_per_mol": {"ωB97M-V": 180.5, "PBE0-D3(BJ)": 179.8, "r²SCAN-D4": 173.8, "ωB97M(2)": 182.2, "CCSD(T)": 185.1}, "agreement": "They agree on its sign, and span 11 kJ/mol, or 6% of ωB97M-V's.", "the_same_in_plane_waves": {"rev-vdW-DF2": 166.5, "r²SCAN+rVV10": 173.1, "optB88-vdW": 165.7, "RPBE": 165.5}, "PBE0-D3(BJ)_entropy_at_298_K_and_1_bar_J_per_mol_K": -9}, "in_PBE0-D3(BJ)": {"imaginary_wavenumber_cm⁻¹": 387, "breaking": [{"bond": "C–H", "length_Å": 2.127, "PBE0_order": 0.13}, {"bond": "Al–O", "length_Å": 1.933, "PBE0_order": 0.34}], "forming": [{"bond": "Al–H", "length_Å": 1.629, "PBE0_order": 0.66}], "atoms_Å": "Al 0.000 0.000 0.000; C 1.010 -1.977 -0.909; H 1.499 -2.175 -1.871; H -0.570 -0.636 -1.388; H 0.150 -2.602 -0.641; O 1.522 -1.188 -0.100; Cl -1.124 -0.565 1.681; Cl 0.814 1.919 -0.154"}}, "forward_rate_at_300_°C": {"log10_per_s_in_100_Pa_of_N2": {"ωB97M-V": -3.8, "PBE0-D3(BJ)": -3.8, "r²SCAN-D4": -3.7, "ωB97M(2)": -3.9, "CCSD(T)": -4.2}, "in_ωB97M-V": {"at_high_pressure": {"log10_per_s": -3.7, "Arrhenius_energy_kJ_per_mol": 188, "log10_of_the_prefactor_per_s": 13.4}, "log10_of_the_share_of_10_Pa_of_this_reactant_that_this_step_alone_would_split_at_equilibrium": -3.8}}}, {"reaction": "Al(CH3O)Cl2 → Al(HCHO)Cl2 + H", "how": "a covalent bond breaks", "products_less_the_molecule": {"enthalpy_at_298_K_kJ_per_mol": {"ωB97M-V": 399.4, "PBE0-D3(BJ)": 384.9, "r²SCAN-D4": 379.5, "ωB97M(2)": 403.4, "CCSD(T)": 402.5}, "agreement": "They agree on its sign, and span 24 kJ/mol, or 6% of ωB97M-V's.", "the_same_in_plane_waves": {"rev-vdW-DF2": 393.8, "r²SCAN+rVV10": 379.4, "optB88-vdW": 390.9, "RPBE": 372.4}, "PBE0-D3(BJ)_entropy_at_298_K_and_1_bar_J_per_mol_K": 132}, "ceiling_on_the_forward_rate_at_300_°C": {"log10_per_s_in_100_Pa_of_N2": {"ωB97M-V": -18.8, "PBE0-D3(BJ)": -17.4, "r²SCAN-D4": -17.0, "ωB97M(2)": -19.1, "CCSD(T)": -19.1}, "in_ωB97M-V": {"at_high_pressure": {"log10_per_s": -18.8, "Arrhenius_energy_kJ_per_mol": 402, "log10_of_the_prefactor_per_s": 17.9}, "log10_of_the_share_of_10_Pa_of_this_reactant_that_this_step_alone_would_split_at_equilibrium": -12.7}}}, {"reaction": "Al(CH3O)Cl2 → AlCl2 + CH3O", "how": "a ligand leaves the metal", "products_less_the_molecule": {"enthalpy_at_298_K_kJ_per_mol": {"ωB97M-V": 469.3, "PBE0-D3(BJ)": 438.6, "r²SCAN-D4": 438.8, "ωB97M(2)": 469.2, "CCSD(T)": 476.7}, "agreement": "They agree on its sign, and span 38 kJ/mol, or 8% of ωB97M-V's.", "the_same_in_plane_waves": {"rev-vdW-DF2": 437.8, "r²SCAN+rVV10": 441.6, "optB88-vdW": 438.9, "RPBE": 402.4}, "spin–orbit_shift_within_those_kJ_per_mol (only degenerate radicals' and atoms' first-order lowering)": -0.8, "PBE0-D3(BJ)_entropy_at_298_K_and_1_bar_J_per_mol_K": 160}, "ceiling_on_the_forward_rate_at_300_°C": {"log10_per_s_in_100_Pa_of_N2": {"ωB97M-V": -24.4, "PBE0-D3(BJ)": -21.6, "r²SCAN-D4": -21.6, "ωB97M(2)": -24.3, "CCSD(T)": -25.0}, "in_ωB97M-V": {"at_high_pressure": {"log10_per_s": -24.4, "Arrhenius_energy_kJ_per_mol": 470, "log10_of_the_prefactor_per_s": 18.4}, "log10_of_the_share_of_10_Pa_of_this_reactant_that_this_step_alone_would_split_at_equilibrium": -15.1}}}, {"reaction": "Al(CH3O)Cl2 → Al(CH3O)Cl + Cl", "how": "a ligand leaves the metal", "products_less_the_molecule": {"enthalpy_at_298_K_kJ_per_mol": {"ωB97M-V": 497.3, "PBE0-D3(BJ)": 475.5, "r²SCAN-D4": 480.4, "ωB97M(2)": 485.1, "CCSD(T)": 485.9}, "agreement": "They agree on its sign, and span 22 kJ/mol, or 4% of ωB97M-V's.", "the_same_in_plane_waves": {"rev-vdW-DF2": 467.6, "r²SCAN+rVV10": 481.2, "optB88-vdW": 465.3, "RPBE": 447.6}, "spin–orbit_shift_within_those_kJ_per_mol (only degenerate radicals' and atoms' first-order lowering)": -3.7, "PBE0-D3(BJ)_entropy_at_298_K_and_1_bar_J_per_mol_K": 134}, "ceiling_on_the_forward_rate_at_300_°C": {"log10_per_s_in_100_Pa_of_N2": {"ωB97M-V": -28.4, "PBE0-D3(BJ)": -26.4, "r²SCAN-D4": -26.9, "ωB97M(2)": -27.3, "CCSD(T)": -27.4}, "in_ωB97M-V": {"at_high_pressure": {"log10_per_s": -28.4, "Arrhenius_energy_kJ_per_mol": 496, "log10_of_the_prefactor_per_s": 16.8}, "log10_of_the_share_of_10_Pa_of_this_reactant_that_this_step_alone_would_split_at_equilibrium": -17.1}}}, {"reaction": "Al(CH3O)Cl2 → Al(HCHO)Cl + HCl", "how": "an elimination", "products_less_the_molecule": {"enthalpy_at_298_K_kJ_per_mol": {"ωB97M-V": 375.7, "PBE0-D3(BJ)": 376.1, "r²SCAN-D4": 376.7, "ωB97M(2)": 375.8, "CCSD(T)": 376.7}, "agreement": "They agree on its sign, and span 1 kJ/mol, or 0% of ωB97M-V's.", "the_same_in_plane_waves": {"rev-vdW-DF2": 354.5, "r²SCAN+rVV10": 379.3, "optB88-vdW": 359.9, "RPBE": 335.8}, "PBE0-D3(BJ)_entropy_at_298_K_and_1_bar_J_per_mol_K": 125}, "saddle": "In 48 tries the learned potential found no saddle that joins these, which doesn't show that there is none. It has no rate."}], "these_channels_together": {"conditions": "10 Pa of the vapour in 100 Pa of N2. In ωB97M-V at 300 °C the fastest is Al(CH3O)Cl2 → AlHCl2 + HCHO, which has the rate of its saddle. It's for single molecules, with no oligomer counted.", "fastest_of_them_at_300_°C": "the same in every method", "log10_of_the_forward_rate_per_s": {"100 °C": {"ωB97M-V": -12.9, "PBE0-D3(BJ)": -13.2, "r²SCAN-D4": -13.6, "ωB97M(2)": -13.1, "CCSD(T)": -13.5}, "200 °C": {"ωB97M-V": -7.4, "PBE0-D3(BJ)": -7.4, "r²SCAN-D4": -7.4, "ωB97M(2)": -7.5, "CCSD(T)": -7.9}, "300 °C": {"ωB97M-V": -3.8, "PBE0-D3(BJ)": -3.8, "r²SCAN-D4": -3.7, "ωB97M(2)": -3.9, "CCSD(T)": -4.2}, "400 °C": {"ωB97M-V": -1.3, "PBE0-D3(BJ)": -1.3, "r²SCAN-D4": -1.2, "ωB97M(2)": -1.4, "CCSD(T)": -1.6}}, "spread_across_methods_in_powers_of_ten": {"100 °C": 0.7, "200 °C": 0.5, "300 °C": 0.5, "400 °C": 0.4}, "°C_at_which_the_forward_rate_reaches_0.01_per_s": {"ωB97M-V": 365, "PBE0-D3(BJ)": 370, "r²SCAN-D4": 365, "ωB97M(2)": 370, "CCSD(T)": 380}, "°C_at_which_Al(CH3O)Cl2 → AlHCl2 + HCHO_alone_would_split_1%_of_10_Pa_of_its_reactant_at_equilibrium": {"ωB97M-V": 425, "PBE0-D3(BJ)": 445, "r²SCAN-D4": 455, "ωB97M(2)": 420, "CCSD(T)": 425}}, "species": [{"species": "Al(CH3O)Cl2", "spin_in_ωB97M-V": "singlet", "in_PBE0-D3(BJ)": {"ligands": [{"ligand": "CH3O", "count": 1, "distances_Å": {"Al–O": [1.664]}, "summed_bond_order": 0.8, "intrinsic_charge_e": -0.48}, {"ligand": "Cl", "count": 2, "distances_Å": {"Al–Cl": [2.07]}, "summed_bond_order": 0.97, "intrinsic_charge_e": -0.36}], "centre's_charge_e": {"intrinsic": 1.2, "Bader": 2.45}, "dipole_moment_D": 1.7, "highest_filled_level_eV": -8.69, "orbital_gap_eV": 7.55, "zero_point_energy_kJ_per_mol": 119.7, "entropy_at_298_K_J_per_mol_K": 363, "atoms_Å": "Al 0.000 0.000 0.000; C 1.030 -1.970 -1.753; H 2.106 -2.158 -1.803; H 0.755 -1.311 -2.582; H 0.510 -2.923 -1.881; O 0.706 -1.421 -0.504; Cl -0.261 0.334 2.026; Cl -0.617 1.427 -1.381"}}, {"species": "Al(CH3O)Cl", "spin_in_ωB97M-V": "doublet", "in_PBE0-D3(BJ)": {"ligands": [{"ligand": "CH3O", "count": 1, "distances_Å": {"Al–O": [1.678]}, "summed_bond_order": 0.85, "intrinsic_charge_e": -0.48}, {"ligand": "Cl", "count": 1, "distances_Å": {"Al–Cl": [2.117]}, "summed_bond_order": 0.97, "intrinsic_charge_e": -0.38}], "centre's_charge_e": {"intrinsic": 0.87, "Bader": 1.68}, "atoms_Å": "Al 0.000 0.000 0.000; C -1.815 -1.892 1.144; H -2.347 -2.599 0.503; H -2.486 -1.592 1.953; H -0.952 -2.404 1.583; O -1.440 -0.765 0.397; Cl 1.830 -0.787 0.715"}}, {"species": "Cl", "spin_in_ωB97M-V": "doublet"}, {"species": "AlCl2", "spin_in_ωB97M-V": "doublet", "in_PBE0-D3(BJ)": {"ligands": [{"ligand": "Cl", "count": 2, "distances_Å": {"Al–Cl": [2.101]}, "summed_bond_order": 1.0, "intrinsic_charge_e": -0.36}], "centre's_charge_e": {"intrinsic": 0.72, "Bader": 1.63}, "atoms_Å": "Al 0.000 0.000 0.000; Cl 0.982 0.994 1.569; Cl 0.280 -2.070 -0.223"}}, {"species": "CH3O", "spin_in_ωB97M-V": "doublet", "in_PBE0-D3(BJ)": {"bond_lengths_Å": {"C–H": [1.1, 1.11], "C–O": [1.35]}, "atoms_Å": "C 0.000 0.000 0.000; H 0.442 -0.913 -0.423; H -1.065 0.090 -0.254; H 0.047 -0.116 1.100; O 0.713 1.119 -0.273"}}, {"species": "Al(HCHO)Cl2", "spin_in_ωB97M-V": "doublet", "in_PBE0-D3(BJ)": {"ligands": [{"ligand": "HCHO", "count": 1, "distances_Å": {"Al–O": [1.678]}, "summed_bond_order": 0.74, "intrinsic_charge_e": -0.5}, {"ligand": "Cl", "count": 2, "distances_Å": {"Al–Cl": [2.073]}, "summed_bond_order": 0.96, "intrinsic_charge_e": -0.36}], "centre's_charge_e": {"intrinsic": 1.21, "Bader": 2.44}, "atoms_Å": "Al 0.000 0.000 0.000; C -0.409 1.810 -2.105; H -0.307 1.077 -2.894; H -0.654 2.846 -2.287; O -0.309 1.430 -0.823; Cl 0.321 -1.762 -1.045; Cl 0.049 0.050 2.065"}}, {"species": "H", "spin_in_ωB97M-V": "doublet"}, {"species": "AlHCl2", "spin_in_ωB97M-V": "singlet", "in_PBE0-D3(BJ)": {"ligands": [{"ligand": "Cl", "count": 2, "distances_Å": {"Al–Cl": [2.081]}, "summed_bond_order": 0.97, "intrinsic_charge_e": -0.36}, {"ligand": "H", "count": 1, "distances_Å": {"Al–H": [1.561]}, "summed_bond_order": 0.88, "intrinsic_charge_e": -0.23}], "centre's_charge_e": {"intrinsic": 0.96, "Bader": 2.33}, "atoms_Å": "Al 0.000 0.000 0.000; Cl 1.600 0.679 -1.145; Cl 0.069 -1.948 0.728; H -1.218 0.928 0.305"}}, {"species": "HCHO", "spin_in_ωB97M-V": "singlet", "in_PBE0-D3(BJ)": {"bond_lengths_Å": {"C–H": [1.11], "C–O": [1.2]}, "atoms_Å": "C 0.000 0.000 0.000; H -0.018 0.589 0.937; H -0.346 -1.049 0.077; O 0.372 0.470 -1.035"}}, {"species": "Al(HCHO)Cl", "spin_in_ωB97M-V": "singlet", "in_PBE0-D3(BJ)": {"ligands": [{"ligand": "HCHO", "count": 1, "distances_Å": {"Al–C": [1.869], "Al–O": [1.694]}, "summed_bond_order": 1.62, "intrinsic_charge_e": -0.86}, {"ligand": "Cl", "count": 1, "distances_Å": {"Al–Cl": [2.064]}, "summed_bond_order": 1.03, "intrinsic_charge_e": -0.32}], "centre's_charge_e": {"intrinsic": 1.18, "Bader": 2.31}, "atoms_Å": "Al 0.000 0.000 0.000; C 0.691 -0.202 1.725; H 0.070 -0.261 2.618; H 1.734 -0.022 1.980; O 0.516 -1.387 0.824; Cl -0.779 0.561 -1.827"}}, {"species": "HCl", "spin_in_ωB97M-V": "singlet", "in_PBE0-D3(BJ)": {"bond_lengths_Å": {"Cl–H": [1.28]}, "atoms_Å": "Cl 0.000 0.000 0.000; H -1.251 0.157 -0.211"}}], "relaxed_again_in_plane_waves": {"method": "From the same search, relaxed in rev-vdW-DF2 with the spin held, and with vibrations by finite differences. Its entropy is harmonic, at 1 bar, with softer modes raised to 50 cm⁻¹.", "species": [{"species": "Al(CH3O)Cl2", "in_rev-vdW-DF2": {"spin": "singlet", "entropy_at_298_K_J_per_mol_K": 371, "wavenumbers_cm⁻¹_(imaginary_as_negative)": "75 91 99 141 220 243 403 599 744 1118 1148 1172 1439 1450 1455 2917 2981 2992"}}]}, "run_times": ["search over shapes, conformers and spins, with the learned potential OrbMol-v2, 9 runs (2 to 8 atoms): 6 to 46 s each on 4 vCPUs (AMD EPYC, Intel Xeon).", "rev-vdW-DF2 relaxations and vibrations in plane waves, in the DFT code (8 atoms): 691 s on 8 vCPUs (AMD EPYC).", "single points in four functionals in plane waves, in the DFT code, 13 runs (1 to 8 atoms): 42 to 276 s each on 8 vCPUs (AMD EPYC).", "PBE0-D3(BJ) relaxations and vibrations, in the DFT code, 11 runs (1 to 8 atoms): 3 to 336 s each on 4 vCPUs (AMD EPYC).", "single points in four functionals, with PBE0's charges and bond orders, in the DFT code, 12 runs (1 to 8 atoms): 4 to 59 s each on 4 vCPUs (AMD EPYC).", "survey of the ways to fall apart, with the learned potential OrbMol-v2 (8 atoms): 37 s on 4 vCPUs (AMD EPYC).", "CCSD(T) in a triple-zeta basis, and MP2 in a quadruple-zeta one, in the DFT code, 5 runs (6 to 8 atoms): 14 to 82 s each on 8 vCPUs (AMD EPYC).", "CCSD(T) in a triple-zeta basis, and MP2 in a quadruple-zeta one, in the DFT code, 7 runs (1 to 5 atoms): 2 to 20 s each on 4 vCPUs (AMD EPYC).", "search for a saddle point, with the learned potential OrbMol-v2, 2 runs (8 atoms): 103 to 252 s each on 4 vCPUs (AMD EPYC).", "PBE0-D3(BJ) saddle search and vibrations, in the DFT code (8 atoms): 360 s on 4 vCPUs (AMD EPYC)."]}